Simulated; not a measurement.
{"formula": "BaCuGa6", "space_group": "P4/mmm", "property": "relaxed structure and formation energy", "method": {"name": "r²SCAN", "program": "dft", "known_error": "On alloys and other crystals with few anions or none in our tests, it missed measured formation enthalpies by 0.05 eV per atom and volumes by 1.5% on average. Its competing phases and elements may have used one too. Put on one zero, their energies agreed within 0.13 meV per atom in nine of ten, but about one magnetic run in fifty ended in another state."}, "notes": ["A learned potential took the relaxation's first steps, and DFT finished it. No distortion of lower symmetry was looked for, except any that an order of spins or orbitals brings, so the crystal may be unstable against one.", "The hull is built from a list of measured and predicted phases of these elements, in the same method. Most of those were relaxed by a learned potential and then loosely by DFT, which in a few left the potential's cell as it was.", "In our tests the cohesive energies of 22 transition metals missed by 0.4 eV per atom on average, and a compound carries its elements' errors in proportion.", "The states at the Fermi level are averaged over about 0.1 eV.", "A label such as Ga1 counts that element's sites, in the structure's order.", "The formation energy is relative to bcc Ba, fcc Cu and α-Ga.", "Our list of phases has no other structure of this formula, so none was compared."], "structure": {"cell": {"a": 4.46, "c": 7.933}, "sites": [["Ba", "1a", 0, 0, 0], ["Cu", "1b", 0, 0, 0.5], ["Ga", "2h", 0.5, 0.5, 0.1623], ["Ga", "4i", 0, 0.5, 0.3372]], "relaxed_in": "r²SCAN", "before_relaxation": {"source": "a calculated one from the Alexandria database", "space_group": "P4/mmm", "cell": {"a": 4.52, "c": 8.051}, "sites": [["Ba", "1a", 0, 0, 0], ["Cu", "1b", 0, 0, 0.5], ["Ga", "2h", 0.5, 0.5, 0.1609], ["Ga", "4i", 0, 0.5, 0.3368]]}}, "values": {"formation_energy_eV_per_atom": -0.354, "energy_above_hull_meV_per_atom": 2, "cohesive_energy_eV_per_atom": 3.22, "band_gap_eV": 0.0, "states_at_fermi_level_per_eV_per_atom": 0.24, "unenhanced_sommerfeld_coefficient_mJ_per_K2_per_mol_of_atoms": 0.57, "density_g_per_cm3": 6.52, "volume_Å3_per_atom": 19.73, "magnetic_order": "none", "dimensions_of_bonding": 3, "is_polar": false, "nearest_neighbours_Å": {"Ga–Ga": 2.57, "Cu–Ga": 2.58, "Ba–Ga": 3.41}, "neighbours": {"Ba": "16 Ga (8 at 3.41 and 8 at 3.48 Å)", "Cu": "8 Ga at 2.58 Å [cube]", "Ga1": "5 Ga (1 at 2.57 and 4 at 2.63 Å) and 4 Ba at 3.41 Å", "Ga2": "2 Cu at 2.58 Å, 7 Ga (1 at 2.58, 2 at 2.63 and 4 at 3.15 Å) and 2 Ba at 3.48 Å"}, "shortest_distances_of_other_pairs_Å": {"Ba–Cu": 3.97}, "lowest_mixture_of_other_formulas": [{"formula": "BaGa4", "space_group": "I4/mmm", "share_of_atoms": 0.625, "formation_energy_eV_per_atom": -0.509, "structure_is_from": "the Materials Project"}, {"formula": "CuGa2", "space_group": "Fm-3m", "share_of_atoms": 0.375, "formation_energy_eV_per_atom": -0.099, "structure_is_by_analogy": true}], "energy_above_that_mixture_meV_per_atom": 2}, "notes_on_the_results": {"notes": ["The CuGa₂ in the mixture lies 21 meV per atom below a measured form, which is in space group P4/mmm (COD 1524302).", "The relaxed crystal is itself among the listed phases, one from Alexandria.", "No moments survive from a start with parallel spins."]}, "run_times": {"relaxation_and_ground_state": ["The learned potential PET-MAD, first guess at the structure, which DFT may not use (8 atoms): 27 s on 4 vCPUs (AMD EPYC).", "r²SCAN single point, 4 runs (8 atoms): from 8 s (192 k-points, light settings) to 20 s (576 k-points) on 4 vCPUs (AMD EPYC), summing to 47 s.", "r²SCAN relaxation (8 atoms, 294 k-points, 5 steps): 18 s on 4 vCPUs (AMD EPYC).", "r²SCAN relaxation (8 atoms, 576 k-points, 4 steps): 14 s on 16 vCPUs (AMD EPYC).", "r²SCAN single point with band energies (8 atoms, 294 k-points, bands at 148 k-points): 29 s on 4 vCPUs (AMD EPYC).", "Together these used 12 vCPU-minutes."]}}